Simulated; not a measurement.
{"formula": "MoPd6Ga", "space_group": "P4/mmm", "property": "orbital make-up of the electronic states", "method": {"name": "r²SCAN, with Löwdin's projections of the states", "program": "our DFT code", "known_error": "In our tests on 61 crystals, our DFT code and VASP agreed within 0.05 eV on a centre and 1 point on a share nine times in ten, but another choice of orbitals often changes a share by 10 to 60% of itself, and typically moves a centre by 0.1 eV, or by 0.3 for an early metal's d and 0.7 for a metal's p."}, "notes": ["Our DFT code projects the states on free atoms' orbitals, made orthogonal by Löwdin's method, and our own script averages over energy, so counts and shares are approximate.", "A shell's centre is the mean energy of the middle 80% of its filled states, over all its element's atoms, and its marks are the means around their 10% and 90% points. Its count includes its share of the bonds, so a formally empty shell has one too.", "Energies are from the Fermi level, and states are counted down to −12 eV, or −17 for Mo 4d, Ga 4s and Ga 4p. A shell may have gaps between its marks, so its centre is a mean and needn't be a level. Weight in a distant band can pull a mark far out, and the centre too.", "Densities of states are of both spins, and are converged to about 5%, except beside narrow peaks and in dips. Those at the Fermi level are averaged over about 0.1 eV, so beside a steep edge they take in its tail.", "The rest of the states lies in shells that aren't named, such as most elements' outer s, or in no orbital, as between the atoms. Most metals' empty p shells aren't projected on, so their neighbours' counts and shares take in part of that weight.", "The remaining notes are on the crystal's structure and ground state.", "r²SCAN can give a metal moments that are too large, or that the real one lacks, and can choose the wrong order."], "structure": {"cell": {"a": 3.897, "c": 7.796}, "sites": [["Mo", "1a", 0, 0, 0], ["Pd", "1c", 0.5, 0.5, 0], ["Pd", "1d", 0.5, 0.5, 0.5], ["Pd", "4i", 0, 0.5, 0.2473], ["Ga", "1b", 0, 0, 0.5]], "relaxed_in": "r²SCAN", "starting_structure": "a calculated one from the Alexandria database"}, "values": {"filled_shells": {"Mo 4d": {"electrons_per_atom": 5.0, "centre_eV": -3.03, "lower_mark_eV": -5.5, "upper_mark_eV": -0.4}, "Pd 4d": {"electrons_per_atom": 9.2, "centre_eV": -3.3, "lower_mark_eV": -5.3, "upper_mark_eV": -1.2}, "Ga 4s": {"electrons_per_atom": 1.2, "centre_eV": -6.7, "lower_mark_eV": -8.8, "upper_mark_eV": -1.4}, "Ga 4p": {"electrons_per_atom": 2.0, "centre_eV": -4.13, "lower_mark_eV": -6.1, "upper_mark_eV": -1.3}}, "states_at_the_fermi_level_per_eV_per_atom": 0.42, "mean_states_per_eV_per_atom_in_ranges_from_the_fermi_level": {"−1.5 to 0 eV": 0.79, "−0.3 to 0 eV": 0.41, "0 to 0.3 eV": 0.48, "0 to 1.5 eV": 0.69}, "shares_at_the_fermi_level_percent": {"Mo 4d": 43, "Pd 4d": 40, "Ga 4p": 9, "Ga 4s": 1, "the rest": 7}, "states_at_the_fermi_level_per_eV_per_atom_of_its_element": {"Mo 4d": 1.46, "Pd 4d": 0.22, "Ga 4s": 0.031, "Ga 4p": 0.31}}, "ground_state": {"method": "r²SCAN", "program": "our DFT code", "energy_above_hull_meV_per_atom": 45, "magnetic_order": "antiferromagnetic"}, "notes_on_the_results": {"notes": ["Within 1.5 eV of the Fermi level the density of states, per eV and atom and averaged over about 0.1 eV, is highest (1.26) at the lower end of that range. Within 1.5 eV of the Fermi level it is lowest (0.36) at the upper end of that range."]}, "run_times": {"this_property": ["Our DFT code, r²SCAN single point with density of states (16 atoms, 243 k-points, 1,445-point k-mesh for the density of states, spin-polarised): 52 s on 16 vCPUs (AMD EPYC)."]}}